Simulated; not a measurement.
{"formula": "In2Te3", "space_group": "Cc", "property": "surface energy and band edges", "of": {"face": "(0 0 1)", "terminations": ["half a plane of In, with Te at 2.49 Å beneath it as cut", "half a plane of In, with 2 Te at 0.80 Å beneath it as cut"]}, "method": {"name": "r²SCAN+rVV10 on a slab, with HSE06 for the band edges that are marked so", "program": "dft", "known_error": "We haven't tested such a face's values against measurement."}, "notes": ["The surface stress is rough: in our test on one face of a metal, it went from 0.8 to 1.9 N/m with the mesh and the thickness.", "The cut leaves half of one plane on each side, and a face that ends in a whole plane can have very different values.", "The cut breaks 8.0 In–Te (2.73 to 2.86 Å) bonds per nm², for the two new faces together.", "The slab's two sides differ, so its energy and stress are their means, and any pair of numbers is in the order of the terminations.", "The slab is bare and stoichiometric. A learned potential (PET-OMat) chose its cut and starting positions, from which r²SCAN+rVV10 relaxed it, with its middle held. A reconstruction may have been missed.", "The remaining notes are on the crystal's structure and ground state.", "Without spin–orbit coupling, a narrow gap in r²SCAN+rVV10 of a compound of Sb, Te, Hg or Tl can be too wide as well as too narrow.", "With spin–orbit coupling a gap in r²SCAN+rVV10 is usually too narrow, so it needn't be nearer the real one than the gap without."], "caution": "Some of these results are doubtful; see the notes after them.", "values": {"mean_surface_energy_J_per_m2": 0.56, "ionisation_energy_eV": null, "electron_affinity_eV": null, "mean_tensile_surface_stress_averaged_over_directions_N_per_m": 0.4, "outer_atoms_move_out_from_slab_middle_A": [{"In": -0.6}, {"In": -1.43}]}, "structure": {"cell": {"a": 13.137, "b": 7.614, "c": 8.373, "beta": 120.33}, "sites": [["In", "4a", 0, 0.0663, 0], ["In", "4a", 0.1612, 0.4068, 0.4978], ["Te", "4a", 0.0127, 0.4236, 0.1094], ["Te", "4a", 0.2194, 0.0806, 0.6531], ["Te", "4a", 0.3605, 0.3752, 0.1109]], "relaxed_in": "r²SCAN+rVV10", "starting_structure": "a calculated one from the Open Quantum Materials Database", "slab": {"atoms": 30, "thickness_A": 21.7, "surface_cell": {"a": 7.59, "b": 7.59, "gamma": 119.8}}}, "ground_state": {"method": "r²SCAN+rVV10", "program": "dft", "energy_above_hull_meV_per_atom": 7, "magnetic_order": "none"}, "notes_on_the_results": {"notes": ["Once relaxed, the slab seems to have an electric field inside, which tilts its levels from one face to the other. So its levels are unreliable, and aren't given as values.", "Relaxing forms new Te–Te bonds of 2.82 Å.", "It moves In atoms by up to 2.8 Å, so the values are of a face that has rearranged, and may no longer end as it was cut.", "The slab has next to no gap, because its faces have states of their own or charge passes between them. Moments or a larger reconstruction could open a gap and lower the energy.", "The values leave out spin–orbit coupling, which takes the crystal's gap from 0.87 to 0.72 eV, and can move both band edges.", "The remaining notes are on the crystal's structure and ground state.", "The crystal lies 7 meV per atom above another structure of this formula, one from our own calculations in space group Cc too but with its atoms arranged differently."]}, "run_times": {"this_property": ["The learned potential PET-OMat, first guess at the structure, which DFT may not use (10 atoms): 9 s on 4 vCPUs (AMD EPYC).", "The learned potential PET-OMat, screening and relaxations of candidate slabs, 4 runs (at most 128 atoms): from 66 s (1 face) to 6.3 min (14 faces) on 16 vCPUs (AMD EPYC), summing to 10 min.", "r²SCAN+rVV10 single point, 33 runs: from 14 s (10 atoms, 120 k-points) to 8.5 min (100 atoms, 16 k-points, cell with vacuum) on 16 vCPUs (AMD EPYC), summing to 56 min.", "r²SCAN+rVV10 single point, 2 runs (10 atoms): 23 s (80 k-points) and 42 s (96 k-points) on 4 vCPUs (AMD EPYC).", "r²SCAN+rVV10 relaxation in a fixed cell, 12 runs (cell with vacuum): from 30 s (20 atoms, 9 k-points, 6 steps) to 8.9 min (100 atoms, 4 k-points, 11 steps) on 16 vCPUs (AMD EPYC), summing to 25 min.", "r²SCAN+rVV10 single point with band energies, 5 runs (cell with vacuum): from 2.4 min (30 atoms, 56 k-points, bands at 20 k-points) to 9.1 min (100 atoms, 6 k-points, bands at 14 k-points) on 16 vCPUs (AMD EPYC), summing to 21 min.", "r²SCAN+rVV10 single point with band energies, 2 runs (10 atoms, bands at 1 k-point): 15 s (48 k-points) and 21 s (60 k-points) on 4 vCPUs (AMD EPYC).", "HSE06 single point with band energies (10 atoms, 48 k-points, bands at 1 k-point): 32 s on 16 vCPUs (AMD EPYC).", "HSE06 single point, 3 runs (cell with vacuum): from 76 s (20 atoms, 9 k-points) to 2.4 min (40 atoms, 4 k-points) on 16 vCPUs (AMD EPYC), summing to 5.0 min.", "Together these used 31 vCPU-hours.", "These runs were for 6 cuts of its faces together."]}}